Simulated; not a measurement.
{"reaction": "TiCl(OMe)3 → Ti(OMe)3 + Cl", "what": "Loss of Cl from chlorotrimethoxotitanium as a radical, in the gas", "ligands": {"OMe": "methoxo"}, "about": "Each species is calculated as one uncharged molecule in vacuum, in its lowest form found, whatever its form in a real solid, liquid or vapour. Molecules are chosen to fill series, and some have never been made.", "series": ["Loss of Cl from MCl(OMe)3 as a radical, in the gas", "Loss of X from Ti(OMe)3X as a radical, in the gas", "Loss of Cl from TiClZ3 as a radical, in the gas", "Loss of Cl from TiClₙ(OMe)₄₋ₙ as a radical, in the gas"], "method": {"program": "The DFT code, in Gaussian basis sets, with all electrons and scalar relativity (X2C).", "structures": "Shapes, conformers and spins were searched with the learned potential OrbMol-v2. The lowest few of each spin were then relaxed in PBE0-D3(BJ), which also gave the harmonic vibrations. That used x2c-TZVPPall on C and H, and the energies' basis on other atoms.", "energies": "Single points on those structures, each with a search for lower electronic states, in x2c-TZVPPall (quadruple zeta from K on) with added diffuse functions, and with no counterpoise correction. Open shells are unrestricted, and so is a singlet where that lowers it. Each species has the spin that is lowest in ωB97M-V, which is the main method. ωB97M(2) is a double hybrid. Its second-order term can fail badly for a partly filled d shell, above all in the first row.", "CCSD(T)": "On restricted Hartree–Fock orbitals, in x2c-TZVPPall, plus MP2's change on going to x2c-QZVPPall with added diffuse functions. Hf to Hg instead have cc-pwCVTZ-PP and cc-pwCVQZ-PP, with core potentials. The valence is correlated, with any shells just under it, and the rest is frozen. It isn't extrapolated to a complete basis.", "thermal_terms": "An ideal gas at 1 bar, of rigid rotors with PBE0-D3(BJ)'s unscaled harmonic vibrations. The entropy of modes under about 100 cm⁻¹ is damped by Grimme's formula. Only one conformer counts, so entropies and free energies of floppy molecules are rough. All the methods share these terms, and the spin–orbit shift.", "charges_and_bond_orders": "Intrinsic charges and spin populations come from the DFT code's own form of intrinsic atomic orbitals, and bond orders are Wiberg–Mayer indices in similar orbitals.", "spin_orbit_coupling": "Only degenerate radicals' first-order lowering is counted, from their PBE0 orbitals, or for a free atom from the DFT code's built-in PBE atom."}, "check_against_measurements": "On 30 measured transition metals' bond enthalpies (nearly all to F, Cl or methyl, and none of them to Zr or Hf), ωB97M-V is off by a mean of 18 kJ/mol (4.8%), and passes the marks that were set beforehand. Its changes between like molecules are 23% off, and 47 of the 49 clear ones have the right sign. The other methods' mean errors are PBE0-D3(BJ) 3.7%, r²SCAN-D4 6.2%, ωB97M(2) 5.3%, CCSD(T) 3.8% on 25. CCSD(T)'s leaves out 1 case with a free Cu atom or opposed spins, withheld by a rule made after this check showed that such values can be far off.", "check_of_the_search": "Of 139 random reactions that were searched again, with 2.5 times the effort and other random starts, 0 of 263 species and 2 of 32 saddles came out over 4 kJ/mol lower. The largest fall in a barrier was 41 kJ/mol (13%). The reaction enthalpies moved by a mean of 0.1 kJ/mol (0.04%). That leaves out 1 whose repeat hadn't ended.", "products_less_reactants": {"enthalpy_at_298_K_kJ_per_mol": {"ωB97M-V": 406.3, "PBE0-D3(BJ)": 415.8, "r²SCAN-D4": 444.8, "ωB97M(2)": 421.1, "CCSD(T)": 416.9}, "agreement": "The 5 values agree on its sign. They span 38 kJ/mol, or 9% of ωB97M-V's.", "its_parts_kJ_per_mol": {"ωB97M-V electronic energy": 413.4, "spin–orbit shift": -3.7, "PBE0-D3(BJ) zero-point energy": -6.6, "heating to 298 K": 3.2}, "PBE0-D3(BJ)_entropy_at_298_K_J_per_mol_K": 152, "ωB97M-V_Gibbs_energy_at_1_bar_kJ_per_mol": {"298 K": 361, "500 K": 329, "700 K": 298}, "D3(BJ)_dispersion's_part_of_PBE0's_value_kJ_per_mol": 9.2}, "the_broken_bond_in_PBE0-D3(BJ)": {"ligand": "Cl", "distances_Å": {"Ti–Cl": 2.241}, "bond_order": 0.83, "relaxed_force_constant_N_per_m": 212, "ligand's_intrinsic_charge_e": -0.47, "ligand's_Bader_charge_e": -0.65, "electronic_energy_to_part_the_unrelaxed_fragments_kJ_per_mol": 469, "their_relaxation_afterwards_kJ_per_mol": {"the rest": -46, "the ligand": 0}}, "ceilings_on_the_rate": {"method": "A rough ceiling, as no path was searched: the equilibrium constant, times the rate at which the two products would rejoin if every collision of hard spheres 5 Å across did so, and at most kT/h. A barrier to rejoining, a change of spin or the need to line up makes the real rate lower, perhaps by powers of ten. It's the forward rate alone, in the high-pressure limit, so a small molecule at a reactor's pressure can be far slower, and a surface far faster. The rates aren't checked against measurements, and an error of 10 kJ/mol changes one 8-fold at 300 °C. The methods share their entropies, whose error can be tenfold too, and isn't in the spread.", "200 °C": {"log10_of_the_rate_per_s": {"ωB97M-V": -27.0, "PBE0-D3(BJ)": -28.0, "r²SCAN-D4": -31.2, "ωB97M(2)": -28.6, "CCSD(T)": -28.2}, "spread_across_methods_in_powers_of_ten": 4.2, "in_ωB97M-V": {"set_by": "the products' parting", "ΔH_kJ_per_mol": 406, "log10_of_the_prefactor_of_exp(−ΔH/RT)_per_s": 17.9}}, "300 °C": {"log10_of_the_rate_per_s": {"ωB97M-V": -19.2, "PBE0-D3(BJ)": -20.0, "r²SCAN-D4": -22.7, "ωB97M(2)": -20.5, "CCSD(T)": -20.1}, "spread_across_methods_in_powers_of_ten": 3.5, "in_ωB97M-V": {"set_by": "the products' parting", "ΔH_kJ_per_mol": 406, "log10_of_the_prefactor_of_exp(−ΔH/RT)_per_s": 17.9}}, "400 °C": {"log10_of_the_rate_per_s": {"ωB97M-V": -13.7, "PBE0-D3(BJ)": -14.4, "r²SCAN-D4": -16.7, "ωB97M(2)": -14.8, "CCSD(T)": -14.5}, "spread_across_methods_in_powers_of_ten": 3.0, "in_ωB97M-V": {"set_by": "the products' parting", "ΔH_kJ_per_mol": 406, "log10_of_the_prefactor_of_exp(−ΔH/RT)_per_s": 17.9}}}, "species": [{"species": "TiCl(OMe)3", "name": "chlorotrimethoxotitanium", "formula": "C3H9ClO3Ti", "spin": "singlet", "starts_relaxed": {"by the learned potential": 32, "by DFT, until clearly higher": 2}, "in_PBE0-D3(BJ)": {"bonds_to_the_centre": [{"ligand": "Cl", "count": 1, "distances_Å": {"Ti–Cl": 2.241}, "bond_order": 0.83, "relaxed_force_constant_N_per_m": 212, "ligand's_intrinsic_charge_e": -0.47}, {"ligand": "OMe", "count": 3, "distances_Å": {"Ti–O": 1.768}, "bond_order": 1.04, "relaxed_force_constant_N_per_m": 383, "ligand's_intrinsic_charge_e": -0.32}], "angles_degrees": {"Cl–Ti–O": [109], "O–Ti–O": [110]}, "centre's_charge_e": {"intrinsic": 1.43, "Bader": 2.27}, "dipole_moment_D": 3.94, "highest_filled_level_eV": -8.1, "orbital_gap_eV": 6.88, "zero_point_energy_kJ_per_mol": 332.5, "entropy_at_298_K_J_per_mol_K": 481, "strongest_harmonic_infrared_bands_[cm⁻¹,km/mol]": [[655, 310], [1171, 288], [1192, 966], [1228, 173], [3019, 238]], "atoms_Å": "Ti 0.000 0.000 0.000; Cl 1.490 1.456 -0.824; C -2.672 0.157 -1.463; O -1.355 -0.147 -1.126; H -2.688 0.901 -2.264; H -3.216 0.557 -0.602; H -3.183 -0.744 -1.815; C 0.978 -2.885 -0.217; O 0.776 -1.574 0.211; H 1.961 -2.974 -0.687; H 0.213 -3.184 -0.940; H 0.938 -3.564 0.639; C -0.573 0.488 2.953; O -0.586 0.584 1.563; H -0.015 1.328 3.377; H -0.105 -0.445 3.277; H -1.597 0.521 3.336"}}, {"species": "Ti(OMe)3", "name": "trimethoxotitanium", "formula": "C3H9O3Ti", "spin": "doublet", "⟨S²⟩_in_ωB97M-V": 0.752, "starts_relaxed": {"by the learned potential": 32, "by DFT, until clearly higher": 1}, "in_PBE0-D3(BJ)": {"bonds_to_the_centre": [{"ligand": "OMe", "count": 3, "distances_Å": {"Ti–O": 1.791}, "bond_order": 0.95, "relaxed_force_constant_N_per_m": 405, "ligand's_intrinsic_charge_e": -0.42}], "angles_degrees": {"O–Ti–O": [120]}, "centre's_charge_e": {"intrinsic": 1.25, "Bader": 1.92}, "centre's_intrinsic_spin_population": 1.07, "dipole_moment_D": 0.03, "highest_filled_level_eV": -5.28, "orbital_gap_eV": 4.35, "zero_point_energy_kJ_per_mol": 325.9, "entropy_at_298_K_J_per_mol_K": 468, "strongest_harmonic_infrared_bands_[cm⁻¹,km/mol]": [[206, 29], [620, 308], [1226, 1595], [3004, 346], [3072, 224]], "atoms_Å": "Ti 0.000 0.000 0.000; C -2.949 -1.004 0.613; O -1.660 -0.564 0.366; H -2.949 -1.786 1.380; H -3.402 -1.415 -0.295; H -3.578 -0.181 0.968; C 1.342 -0.716 -2.787; O 0.753 -0.405 -1.573; H 0.824 -1.552 -3.268; H 2.392 -0.996 -2.649; H 1.306 0.144 -3.464; C 1.593 1.722 2.140; O 0.903 0.973 1.202; H 1.479 2.792 1.937; H 2.661 1.483 2.119; H 1.217 1.525 3.150"}}, {"species": "Cl", "name": "chlorine atom", "formula": "Cl", "smiles": "[Cl]", "spin": "doublet", "⟨S²⟩_in_ωB97M-V": 0.752}], "run_times": ["search over shapes, conformers and spins, with the learned potential OrbMol-v2, 2 runs (16 to 17 atoms): 94 to 133 s each on 4 vCPUs (AMD EPYC).", "PBE0-D3(BJ) relaxations and vibrations, in the DFT code, 2 runs (16 to 17 atoms): 177 to 363 s each on 8 vCPUs (AMD EPYC).", "single points in four functionals, with PBE0's charges and bond orders, in the DFT code, 2 runs (16 to 17 atoms): 114 to 165 s each on 8 vCPUs (AMD EPYC).", "PBE0-D3(BJ) relaxations and vibrations, in the DFT code (1 atoms): 5 s on 4 vCPUs (Intel Xeon).", "single points in four functionals, with PBE0's charges and bond orders, in the DFT code (1 atoms): 7 s on 4 vCPUs (Intel Xeon).", "CCSD(T) in a triple-zeta basis, and MP2 in a quadruple-zeta one, in the DFT code (17 atoms): 612 s on 16 vCPUs (AMD EPYC).", "CCSD(T) in a triple-zeta basis, and MP2 in a quadruple-zeta one, in the DFT code, in which at least one calculation stopped for want of memory (16 atoms): 215 s on 16 vCPUs (AMD EPYC).", "CCSD(T) in a triple-zeta basis, and MP2 in a quadruple-zeta one, in the DFT code (16 atoms): 926 s on 32 vCPUs (AMD EPYC).", "CCSD(T) in a triple-zeta basis, and MP2 in a quadruple-zeta one, in the DFT code (1 atoms): 4 s on 4 vCPUs (AMD EPYC).", "PBE0-D3(BJ) single points of the two unrelaxed fragments, in the DFT code (16 atoms): 27 s on 4 vCPUs (AMD EPYC)."]}